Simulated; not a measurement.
{"title": "The resistivity that dilute Ar adds to Ru", "method": "Plane-wave PAW DFT in our DFT code, at 570 eV with a Fermi–Dirac smearing of 0.1 eV. In a small cell of 72 sites, r²SCAN relaxed each defect from one or more shaken starts with no symmetry, and the lowest end was searched for lower electronic and magnetic states in each functional but LAK, which is run without spin, and only where r²SCAN finds no moment. A moment that gains under 0.01 eV is dropped. That form, and up to two within 0.2 eV of it, were then relaxed with their symmetry held in a large cell of 216 sites at the crystal's own lattice, which chose between them. The resistivity is that of a lone defect in the infinite metal, to all orders in the large cell's self-consistent potential (on 3×3×3 k-points), and is averaged over its equivalent sites and orientations. One at.% is one defect for each 100 of the crystal's atoms. PBEsol, RPBE and LAK take the same structure, scaled to their own volume of the crystal. It's the cold, dilute limit, with no phonons, clusters or Kondo effect, and with no spin–orbit coupling unless that is named.", "our tests": "In our r²SCAN tests on about ten symmetric defects in six good metals, a denser mesh or a smearing of 0.04 eV changed the resistivity by at most 2%, and a cell of half the size by at most 4% (or 5% for one very weak scatterer). On 28 impurities' places, about twice as many fresh starts of the same kinds found nothing lower by more than about 0.01 eV, but other kinds of start often did. The functionals' spread is no bound on the error. Where H, B, C, N, O, F, P, S, Cl or Ar stands for a host atom, it was also searched from farther off that site. That found a lower form or pair at about one site in five, as their records say. Other guests had that search only in a few roomy hosts. About 600 of the searched sites also had a wider search in VASP, which led to a still lower form or pair at about 4% of them, so some of the rest probably have one too.", "lab check": "This method passed its lab check on elemental metals. The main method differed from the measured residual resistivities of 67 solutes and vacancies, in 12 elemental metals, by 30% on average, where our limit for passing is 35%. The 6 vacancies were off by a factor of 1.6 on average (5 too high), and the 12 solutes in cobalt by a factor of 1.6 on average (11 too low). The worst was a magnetic solute, too low by a factor of 4.9 in r²SCAN, but within a quarter in three other functionals. The main method differed from 6 less certain values, among them Ru's only two, by a factor of 2.3 on average. We found no measurement for Rh, Ir or a compound.", "host": {"formula": "Ru", "structure": "hcp", "space group": "P6_3/mmc (194)", "a, b and c in r²SCAN, Å": [2.705, 2.705, 4.264]}, "defects": [{"defect": "Ar on the Ru site", "the added resistivity in the dilute limit, in µΩ·cm per at.%, as a mean over directions": {"r²SCAN": 11.4, "PBEsol": 11.4, "RPBE": 11.4, "LAK": 11.5}, "the methods' range, as % of their mean": 1, "that resistivity along each axis, in r²SCAN": {"a": 12.2, "c": 9.59}, "that resistivity from the small cell, in r²SCAN": {"relaxed": 11.2, "with the host's atoms left on their sites": 9.85}, "the relaxed defect, in r²SCAN": {"nearest atoms' distances from it, Å (and those of their sites in the perfect crystal)": ["6 Ru at 2.73 (2.64)", "6 Ru at 2.80 (2.70)"], "largest move of a host atom, Å": 0.1, "swelling of the crystal at a fixed number of sites, Å³, from the stress": 7.3, "Bader charge, e": -0.14}, "search": {"starts": 2, "of which ended in this form": 2}}], "series": ["The resistivity of Ar in place of an atom in conductors for wiring", "The resistivity of foreign atoms on the Ru site of Ru"], "structures, in r²SCAN": {"crystal": {"primitive vectors, Å": [[2.7045, 0.0, 0.0], [-1.3523, 2.3422, 0.0], [0.0, 0.0, 4.2635]], "atoms, Å": ["Ru 0 1.5615 1.0659", "Ru 1.3523 0.7807 3.1976"], "supercell, in primitive vectors": [[3, -3, 0], [-3, -6, 0], [0, 0, -4]]}, "Ar on the Ru site": {"place in the crystal, Å": [0.0, 1.561, 1.066], "nearest atoms, from there": ["Ar 0 0 0", "Ru 0 1.605 -2.21", "Ru 0 1.605 2.21", "Ru 1.39 -0.803 -2.21", "Ru 1.39 -0.803 2.21", "Ru -1.39 -0.803 -2.21", "Ru -1.39 -0.803 2.21", "Ru 2.8 -0.003 0", "Ru 1.398 2.426 0", "Ru -1.398 2.426 0", "Ru 1.402 -2.423 0", "Ru -1.402 -2.423 0", "Ru -2.8 -0.003 0", "Ru 2.689 1.553 -2.126", "Ru 2.689 1.553 2.126", "Ru 0 -3.105 -2.126", "Ru 0 -3.105 2.126", "Ru -2.689 1.553 -2.126", "Ru -2.689 1.553 2.126", "Ru 0 0 4.264", "Ru 0 0 -4.264"]}}, "run_times": ["r²SCAN relaxation of the perfect crystal in our DFT code (2 atoms): 9 s on 8 vCPUs (AMD EPYC).", "r²SCAN relaxations from several starts, without symmetry, in our DFT code (72 atoms): 1,130 s on 16 vCPUs (AMD EPYC).", "r²SCAN search for lower electronic states in our DFT code (72 atoms): 1,062 s on 16 vCPUs (AMD EPYC).", "PBEsol stresses of the perfect crystal, for its volume, in our DFT code (2 atoms): 14 s on 8 vCPUs (AMD EPYC).", "PBEsol search for lower electronic states in our DFT code (72 atoms): 270 s on 16 vCPUs (AMD EPYC).", "RPBE stresses of the perfect crystal, for its volume, in our DFT code (2 atoms): 15 s on 8 vCPUs (AMD EPYC).", "RPBE search for lower electronic states in our DFT code (72 atoms): 260 s on 16 vCPUs (AMD EPYC).", "r²SCAN relaxation in our DFT code (216 atoms): 394 s on 16 vCPUs (AMD EPYC).", "r²SCAN residual resistivity in our DFT code, 3 runs (72 to 216 atoms): 77 to 542 s each on 16 vCPUs (AMD EPYC).", "PBEsol residual resistivity in our DFT code (216 atoms): 368 s on 16 vCPUs (AMD EPYC).", "RPBE residual resistivity in our DFT code (216 atoms): 385 s on 16 vCPUs (AMD EPYC).", "LAK stresses of the perfect crystal, for its volume, in our DFT code (2 atoms): 19 s on 8 vCPUs (AMD EPYC).", "LAK residual resistivity in our DFT code (216 atoms): 516 s on 16 vCPUs (AMD EPYC).", "r²SCAN single point on the perfect supercell in our DFT code, 2 runs (72 to 216 atoms): 18 to 37 s each on 16 vCPUs (AMD EPYC).", "PBEsol single point on the perfect supercell in our DFT code (216 atoms): 38 s on 16 vCPUs (AMD EPYC).", "RPBE single point on the perfect supercell in our DFT code (216 atoms): 33 s on 16 vCPUs (AMD EPYC).", "r²SCAN stresses of the perfect crystal, for its volume, in our DFT code (2 atoms): 17 s on 8 vCPUs (AMD EPYC)."]}